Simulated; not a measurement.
{"formula": "Ti2Co", "space_group": "Fd-3m", "property": "a calculation that gave no result", "of": {"calculation": "a slab", "settings": {"faces": 3, "most_electrons": 2100, "hybrid_electrons": 1200, "states": true, "thickness": 12, "hybrid": false}, "face": "(1 1 1)", "cut": "2 of 2"}, "method": {"name": "a slab, for the crystal as relaxed in r²SCAN", "program": "dft"}, "notes": ["The remaining notes are on the crystal's structure and ground state.", "r²SCAN puts the magnetic metals Cr, Fe and Co too low in energy beside many of their compounds, so one that has been made can seem unstable, most of all where that element is among its competing phases."], "caution": "The crystal's structure or ground state is in some doubt; see the notes after the results.", "structure": {"origin_choice": 2, "cell": {"a": 11.191}, "sites": [["Ti", "16c", 0, 0, 0], ["Ti", "48f", 0.4381, 0.125, 0.125], ["Co", "32e", 0.215, 0.215, 0.215]], "relaxed_in": "r²SCAN", "starting_structure": "a calculated one from the Materials Project"}, "ground_state": {"method": "r²SCAN", "program": "dft", "energy_above_hull_meV_per_atom": 65, "magnetic_order": "antiferromagnetic"}, "notes_on_the_results": {"notes": ["The slab of (1 1 1) gave no values. A run needed more time or memory than it was given.", "The remaining notes are on the crystal's structure and ground state.", "Another structure of this formula, one built by analogy with a form of Ti₂Rh, in space group I4/mmm, lies 51 meV per atom below the crystal.", "DFT often gives a metal weak moments that the real one lacks, so this one's may not be real."]}, "run_times": {"this_calculation": ["The learned potential PET-OMat, first guess at the structure, which DFT may not use (24 atoms): 8 s on 4 vCPUs (AMD EPYC).", "The learned potential PET-OMat, screening and relaxations of candidate slabs, 3 runs (at most 96 atoms): from 97 s (1 face) to 2.9 min (5 faces) on 16 vCPUs, summing to 6.5 min.", "r²SCAN relaxation in a fixed cell, with its SCF unconverged, 6 runs (spin-polarised, cell with vacuum): from 9.4 min (48 atoms, 25 k-points) to 7.4 h (96 atoms, 15 k-points) on 16 vCPUs (AMD EPYC), summing to 23 h.", "r²SCAN relaxation in a fixed cell (48 atoms, 25 k-points, spin-polarised, cell with vacuum, 6 steps): 47 min on 32 vCPUs (AMD EPYC).", "r²SCAN relaxation in a fixed cell, 2 runs (spin-polarised, cell with vacuum, 7 steps): 28 min (48 atoms, 25 k-points) and 2.7 h (72 atoms, 20 k-points) on 16 vCPUs (AMD EPYC).", "r²SCAN single point, 6 runs (spin-polarised): from 11 min (24 atoms, 539 k-points) to 2.1 h (72 atoms, 35 k-points, cell with vacuum) on 16 vCPUs, summing to 4.2 h.", "r²SCAN relaxation in a fixed cell, out of memory, 3 runs (spin-polarised, cell with vacuum): from 4 s (96 atoms, 15 k-points) to 4 s (72 atoms, 20 k-points) on 32 vCPUs (AMD EPYC), summing to 12 s.", "r²SCAN relaxation in a fixed cell, unfinished (96 atoms, 15 k-points, spin-polarised, cell with vacuum): 5.0 h on 16 vCPUs (AMD EPYC).", "Together these used 593 vCPU-hours."]}}